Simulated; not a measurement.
{"series": "A free film of a compound in the phase tetragonal (P4₂/nmc) with (112) faces, 8 layers of cations thick, at +3% biaxial strain, bare", "what_changes": "the compound", "about": "These values are gathered from the members' own records, and the series may have further members that aren't given here. A pair of members is compared in the methods that have both. The methods disagree on it if two put it in opposite orders, each by more than any stated margin, and it's otherwise too close to tell if one is within that margin. Signs are counted likewise. A percentage is null where the mean size is within the margin. Agreement between methods doesn't show that they're right.", "quantities": [{"quantity": "the mean surface energy of its two faces, in J/m²", "methods_and_checks": ["Single points, in VASP unless another code is named, on r²SCAN+rVV10 structures that the learned potential PET-MAD searched, at 0 K with static nuclei. One-shot HSE06 is HSE06's energy and levels on r²SCAN+rVV10's orbitals, without self-consistency. r²SCAN+rVV10's bare surface energies, as means over Wulff shapes, against 17 measured on oxides, nearly all by calorimetry on powders: 28% off on average (our mark is 25%), and 7 are too large in size; the changes between them are 79% off (mark 50%), and 37 of 49 go the right way. This missed our marks. The measurements disagree too: monoclinic ZrO2 has 3.45 J/m² by its heat of solution (Radha et al., 2009), and 1.93 by that of adsorbing water (Drazin and Castro, 2015). r²SCAN+rVV10's shifts of the outer atoms, against 18 from diffraction on TiO2, Al2O3, MgO and ZnO: 64% off on average (our mark is 40%), and 12 are too large in size; 16 of 18 have the right sign. This missed our marks. A search with twice the effort, from another seed, found a lower form, by over 0.02 J/m², in 0 of 40 bare films that keep their phase. The largest gain was 0.00 J/m², or 0% of their mean surface energy. The records give the forms so found, but a film with no such start may have missed as much."], "members": [{"member": "HfO2", "note": "A film that we count as having left this phase is 0.27 J/m² lower in r²SCAN+rVV10. Any faces with which it leaves its phase are passed over, so its faces needn't be those that it has at other thicknesses.", "r²SCAN+rVV10": 1.965, "r²SCAN": 1.728, "PBEsol": 1.597, "LDA": 1.775, "one-shot HSE06": 1.582, "HSE06": 1.578}, {"member": "ZrO2", "note": "A film that we count as having left this phase is 0.13 J/m² lower in r²SCAN+rVV10. Any faces with which it leaves its phase are passed over, so its faces needn't be those that it has at other thicknesses.", "r²SCAN+rVV10": 1.826, "r²SCAN": 1.604, "PBEsol": 1.468, "LDA": 1.66, "one-shot HSE06": 1.467, "HSE06": 1.467}, {"member": "Hf0.5Zr0.5O2", "note": "A film that we count as having left this phase is 0.18 J/m² lower in r²SCAN+rVV10. Any faces with which it leaves its phase are passed over, so its faces needn't be those that it has at other thicknesses.", "r²SCAN+rVV10": 1.89, "r²SCAN": 1.646, "PBEsol": 1.528, "LDA": 1.747, "one-shot HSE06": 1.491, "HSE06": 1.489}], "agreement": {"margin": 0.02, "all methods": {"on_each_member's_sign": {"agree": 3, "disagree": 0}, "on_each_pair's_order": {"agree": 3, "disagree": 0}}, "r²SCAN against r²SCAN+rVV10": {"on_each_member's_sign": {"agree": 3, "disagree": 0}, "on_each_pair's_order": {"agree": 3, "disagree": 0}, "mean_difference": -0.234, "mean_absolute_difference_as_percent_of_the_mean_size": 12.4, "mean_absolute_difference_in_changes_between_members_as_percent_of_their_mean_size": 15.8}, "PBEsol against r²SCAN+rVV10": {"on_each_member's_sign": {"agree": 3, "disagree": 0}, "on_each_pair's_order": {"agree": 3, "disagree": 0}, "mean_difference": -0.363, "mean_absolute_difference_as_percent_of_the_mean_size": 19.2, "mean_absolute_difference_in_changes_between_members_as_percent_of_their_mean_size": 7.2}, "LDA against r²SCAN+rVV10": {"on_each_member's_sign": {"agree": 3, "disagree": 0}, "on_each_pair's_order": {"agree": 3, "disagree": 0}, "mean_difference": -0.166, "mean_absolute_difference_as_percent_of_the_mean_size": 8.8, "mean_absolute_difference_in_changes_between_members_as_percent_of_their_mean_size": 33.8}, "one-shot HSE06 against r²SCAN+rVV10": {"on_each_member's_sign": {"agree": 3, "disagree": 0}, "on_each_pair's_order": {"agree": 3, "disagree": 0}, "mean_difference": -0.38, "mean_absolute_difference_as_percent_of_the_mean_size": 20.1, "mean_absolute_difference_in_changes_between_members_as_percent_of_their_mean_size": 28.8}, "HSE06 against r²SCAN+rVV10": {"on_each_member's_sign": {"agree": 3, "disagree": 0}, "on_each_pair's_order": {"agree": 3, "disagree": 0}, "mean_difference": -0.382, "mean_absolute_difference_as_percent_of_the_mean_size": 20.2, "mean_absolute_difference_in_changes_between_members_as_percent_of_their_mean_size": 30.2}}}, {"quantity": "the film's energy over the compound's usual crystal, in meV per cation", "methods_and_checks": ["Single points, in VASP unless another code is named, on r²SCAN+rVV10 structures that the learned potential PET-MAD searched, at 0 K with static nuclei. One-shot HSE06 is HSE06's energy and levels on r²SCAN+rVV10's orbitals, without self-consistency. r²SCAN+rVV10's bare surface energies, as means over Wulff shapes, against 17 measured on oxides, nearly all by calorimetry on powders: 28% off on average (our mark is 25%), and 7 are too large in size; the changes between them are 79% off (mark 50%), and 37 of 49 go the right way. This missed our marks. The measurements disagree too: monoclinic ZrO2 has 3.45 J/m² by its heat of solution (Radha et al., 2009), and 1.93 by that of adsorbing water (Drazin and Castro, 2015). r²SCAN+rVV10's shifts of the outer atoms, against 18 from diffraction on TiO2, Al2O3, MgO and ZnO: 64% off on average (our mark is 40%), and 12 are too large in size; 16 of 18 have the right sign. This missed our marks. A search with twice the effort, from another seed, found a lower form, by over 0.02 J/m², in 0 of 40 bare films that keep their phase. The largest gain was 0.00 J/m², or 0% of their mean surface energy. The records give the forms so found, but a film with no such start may have missed as much."], "members": [{"member": "HfO2", "note": "A film that we count as having left this phase is 0.27 J/m² lower in r²SCAN+rVV10. Any faces with which it leaves its phase are passed over, so its faces needn't be those that it has at other thicknesses.", "r²SCAN+rVV10": 767.4, "r²SCAN": 704.9, "PBEsol": 659.1, "LDA": 721.6, "one-shot HSE06": 672.1, "HSE06": 670.4}, {"member": "ZrO2", "note": "A film that we count as having left this phase is 0.13 J/m² lower in r²SCAN+rVV10. Any faces with which it leaves its phase are passed over, so its faces needn't be those that it has at other thicknesses.", "r²SCAN+rVV10": 667.6, "r²SCAN": 608.3, "PBEsol": 579.4, "LDA": 643.3, "one-shot HSE06": 593.6, "HSE06": 592.7}, {"member": "Hf0.5Zr0.5O2", "note": "A film that we count as having left this phase is 0.18 J/m² lower in r²SCAN+rVV10. Any faces with which it leaves its phase are passed over, so its faces needn't be those that it has at other thicknesses.", "r²SCAN+rVV10": 715.1, "r²SCAN": 649.3, "PBEsol": 616.6, "LDA": 690.1, "one-shot HSE06": 621.1, "HSE06": 619.8}], "agreement": {"margin": 3.0, "all methods": {"on_each_member's_sign": {"agree": 3, "disagree": 0}, "on_each_pair's_order": {"agree": 3, "disagree": 0}}, "r²SCAN against r²SCAN+rVV10": {"on_each_member's_sign": {"agree": 3, "disagree": 0}, "on_each_pair's_order": {"agree": 3, "disagree": 0}, "mean_difference": -62.5, "mean_absolute_difference_as_percent_of_the_mean_size": 8.7, "mean_absolute_difference_in_changes_between_members_as_percent_of_their_mean_size": 6.5}, "PBEsol against r²SCAN+rVV10": {"on_each_member's_sign": {"agree": 3, "disagree": 0}, "on_each_pair's_order": {"agree": 3, "disagree": 0}, "mean_difference": -98.3, "mean_absolute_difference_as_percent_of_the_mean_size": 13.7, "mean_absolute_difference_in_changes_between_members_as_percent_of_their_mean_size": 20.1}, "LDA against r²SCAN+rVV10": {"on_each_member's_sign": {"agree": 3, "disagree": 0}, "on_each_pair's_order": {"agree": 3, "disagree": 0}, "mean_difference": -31.7, "mean_absolute_difference_as_percent_of_the_mean_size": 4.4, "mean_absolute_difference_in_changes_between_members_as_percent_of_their_mean_size": 21.5}, "one-shot HSE06 against r²SCAN+rVV10": {"on_each_member's_sign": {"agree": 3, "disagree": 0}, "on_each_pair's_order": {"agree": 3, "disagree": 0}, "mean_difference": -87.8, "mean_absolute_difference_as_percent_of_the_mean_size": 12.2, "mean_absolute_difference_in_changes_between_members_as_percent_of_their_mean_size": 21.3}, "HSE06 against r²SCAN+rVV10": {"on_each_member's_sign": {"agree": 3, "disagree": 0}, "on_each_pair's_order": {"agree": 3, "disagree": 0}, "mean_difference": -89.1, "mean_absolute_difference_as_percent_of_the_mean_size": 12.4, "mean_absolute_difference_in_changes_between_members_as_percent_of_their_mean_size": 22.1}}}, {"quantity": "the film's gap, in eV", "methods_and_checks": ["Single points, in VASP unless another code is named, on r²SCAN+rVV10 structures that the learned potential PET-MAD searched, at 0 K with static nuclei. One-shot HSE06 is HSE06's energy and levels on r²SCAN+rVV10's orbitals, without self-consistency. The crystals' ionisation energies in HSE06, one-shot or self-consistent, against 9 from photoemission on oxides and GaN: 7% off on average (our mark is 10%), and 3 are too large in size; the changes between them are 71% off (mark 50%), and 24 of 27 go the right way. This missed our marks. A search with twice the effort, from another seed, found a lower form, by over 0.02 J/m², in 0 of 40 bare films that keep their phase. The largest gain was 0.00 J/m², or 0% of their mean surface energy. The records give the forms so found, but a film with no such start may have missed as much. One-shot gaps are wider than self-consistent ones by 10% in TiO2, 32% in CeO2, and within 5% of them in our other compounds that had both."], "members": [{"member": "HfO2", "note": "A film that we count as having left this phase is 0.27 J/m² lower in r²SCAN+rVV10. Any faces with which it leaves its phase are passed over, so its faces needn't be those that it has at other thicknesses.", "r²SCAN+rVV10": 4.22, "one-shot HSE06": 5.25, "HSE06": 5.1}, {"member": "ZrO2", "note": "A film that we count as having left this phase is 0.13 J/m² lower in r²SCAN+rVV10. Any faces with which it leaves its phase are passed over, so its faces needn't be those that it has at other thicknesses.", "r²SCAN+rVV10": 4.03, "one-shot HSE06": 5.17, "HSE06": 5.06}, {"member": "Hf0.5Zr0.5O2", "note": "A film that we count as having left this phase is 0.18 J/m² lower in r²SCAN+rVV10. Any faces with which it leaves its phase are passed over, so its faces needn't be those that it has at other thicknesses.", "r²SCAN+rVV10": 3.94, "one-shot HSE06": 5.15, "HSE06": 5.04}], "agreement": {"margin": 0.05, "all methods": {"on_each_member's_sign": {"agree": 3, "disagree": 0}, "on_each_pair's_order": {"agree": 1, "disagree": 0, "too_close_to_tell": 2}}, "one-shot HSE06 against r²SCAN+rVV10": {"on_each_member's_sign": {"agree": 3, "disagree": 0}, "on_each_pair's_order": {"agree": 2, "disagree": 0, "too_close_to_tell": 1}, "mean_difference": 1.13, "mean_absolute_difference_as_percent_of_the_mean_size": 27.7, "mean_absolute_difference_in_changes_between_members_as_percent_of_their_mean_size": 64.3}, "HSE06 against r²SCAN+rVV10": {"on_each_member's_sign": {"agree": 3, "disagree": 0}, "on_each_pair's_order": {"agree": 1, "disagree": 0, "too_close_to_tell": 2}, "mean_difference": 1.0, "mean_absolute_difference_as_percent_of_the_mean_size": 24.7, "mean_absolute_difference_in_changes_between_members_as_percent_of_their_mean_size": 78.6}}}, {"quantity": "the crystal's ionisation energy through the film's faces, as their mean, in eV", "methods_and_checks": ["Single points, in VASP unless another code is named, on r²SCAN+rVV10 structures that the learned potential PET-MAD searched, at 0 K with static nuclei. One-shot HSE06 is HSE06's energy and levels on r²SCAN+rVV10's orbitals, without self-consistency. The crystals' ionisation energies in HSE06, one-shot or self-consistent, against 9 from photoemission on oxides and GaN: 7% off on average (our mark is 10%), and 3 are too large in size; the changes between them are 71% off (mark 50%), and 24 of 27 go the right way. This missed our marks. A search with twice the effort, from another seed, found a lower form, by over 0.02 J/m², in 0 of 40 bare films that keep their phase. The largest gain was 0.00 J/m², or 0% of their mean surface energy. The records give the forms so found, but a film with no such start may have missed as much. One-shot gaps are wider than self-consistent ones by 10% in TiO2, 32% in CeO2, and within 5% of them in our other compounds that had both."], "members": [{"member": "HfO2", "note": "A film that we count as having left this phase is 0.27 J/m² lower in r²SCAN+rVV10. Any faces with which it leaves its phase are passed over, so its faces needn't be those that it has at other thicknesses.", "r²SCAN+rVV10": 6.29, "one-shot HSE06": 7.01, "HSE06": 6.96}, {"member": "ZrO2", "note": "A film that we count as having left this phase is 0.13 J/m² lower in r²SCAN+rVV10. Any faces with which it leaves its phase are passed over, so its faces needn't be those that it has at other thicknesses.", "r²SCAN+rVV10": 6.07, "one-shot HSE06": 6.8, "HSE06": 6.74}, {"member": "Hf0.5Zr0.5O2", "note": "A film that we count as having left this phase is 0.18 J/m² lower in r²SCAN+rVV10. Any faces with which it leaves its phase are passed over, so its faces needn't be those that it has at other thicknesses.", "r²SCAN+rVV10": 6.93, "one-shot HSE06": 7.66, "HSE06": 7.64}], "agreement": {"margin": 0.05, "all methods": {"on_each_member's_sign": {"agree": 3, "disagree": 0}, "on_each_pair's_order": {"agree": 3, "disagree": 0}}, "one-shot HSE06 against r²SCAN+rVV10": {"on_each_member's_sign": {"agree": 3, "disagree": 0}, "on_each_pair's_order": {"agree": 3, "disagree": 0}, "mean_difference": 0.727, "mean_absolute_difference_as_percent_of_the_mean_size": 11.3, "mean_absolute_difference_in_changes_between_members_as_percent_of_their_mean_size": 1.2}, "HSE06 against r²SCAN+rVV10": {"on_each_member's_sign": {"agree": 3, "disagree": 0}, "on_each_pair's_order": {"agree": 3, "disagree": 0}, "mean_difference": 0.683, "mean_absolute_difference_as_percent_of_the_mean_size": 10.6, "mean_absolute_difference_in_changes_between_members_as_percent_of_their_mean_size": 4.7}}}, {"quantity": "the mean surface stress, in N/m", "methods_and_checks": ["Single points, in VASP unless another code is named, on r²SCAN+rVV10 structures that the learned potential PET-MAD searched, at 0 K with static nuclei. One-shot HSE06 is HSE06's energy and levels on r²SCAN+rVV10's orbitals, without self-consistency. It hasn't been checked against measurements. A search with twice the effort, from another seed, found a lower form, by over 0.02 J/m², in 0 of 40 bare films that keep their phase. The largest gain was 0.00 J/m², or 0% of their mean surface energy. The records give the forms so found, but a film with no such start may have missed as much."], "members": [{"member": "HfO2", "note": "A film that we count as having left this phase is 0.27 J/m² lower in r²SCAN+rVV10. Any faces with which it leaves its phase are passed over, so its faces needn't be those that it has at other thicknesses.", "r²SCAN+rVV10": -2.14}, {"member": "ZrO2", "note": "A film that we count as having left this phase is 0.13 J/m² lower in r²SCAN+rVV10. Any faces with which it leaves its phase are passed over, so its faces needn't be those that it has at other thicknesses.", "r²SCAN+rVV10": -1.76}, {"member": "Hf0.5Zr0.5O2", "note": "A film that we count as having left this phase is 0.18 J/m² lower in r²SCAN+rVV10. Any faces with which it leaves its phase are passed over, so its faces needn't be those that it has at other thicknesses.", "r²SCAN+rVV10": -1.47}]}]}